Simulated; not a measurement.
{"material": "amorphous SiO₂/largely crystalline HfO₂ with an oxide layer of 50% Lu and 50% Sc", "family": "dipole layers between amorphous silica and largely crystalline hafnia", "design": {"dopant": "Sc", "codopant": "Lu", "share": 50}, "added_cations_1e14_per_cm2": {"Lu": 3.63, "Sc": 3.63}, "method": "Learned potentials made this structure. NEP89 quenched the two films, and PET-MAD relaxed them, and then, with every mass set to 25 u, melted the middle of the stack at 5000 K, held it at 3200 K for 4.5 ps, cooled it to 1400 K in 9 ps and then to 100 K, and relaxed it. r²SCAN at 500 eV (PAW, Γ point, dipole correction) then relaxed it for up to 12 steps, towards 0.12 eV/Å. Atoms tagged 0 stayed where the potentials put them, and those tagged 2 moved as one body. The undoped stacks' and crystalline oxides' values were calculated beforehand in the DFT code, with the same PAW files. A threshold shift is the vacuum step of a blank, which is the same stack with a layer of HfO₂, less this stack's.", "check_against_measurements": "This method missed its check: for six elements, differences between mean shifts were 0.32 V off, where 0.25 was allowed and predicting no change gives 0.44. That supports a large change's direction, and not its size. The other quantities are unchecked. No measured shift was compared for Lu. Measured with Sc alone, in other stacks: −0.05 V for a whole film of its oxide, with fixed charge taken out (Adachi et al., ECS Transactions 11(4), 157, 2007).", "limits": "There is no silicon channel, gate metal or fixed charge, and the layer was put at the interface by hand. The potentials have no explicit long-range electrostatics. PET-MAD's energies favour large dipoles more than r²SCAN's do, so it probably exaggerates differences between layers. The slab's free faces can set its gap. The melt's height is fixed by an assumed volume for each oxide, which the added thickness mostly repeats.", "note": "This is one small glass. Its step scatters from glass to glass by 0.6 to 1.2 V, depending on the layer, so only the mean of many is a prediction. A state's shares are as the DFT code divides it among the atoms, and another division would give other shares.", "zero_of_the_shifts": "The blank only adds HfO₂ to HfO₂, which should shift nothing, yet its vacuum step lies 0.26 ± 0.05 V from that of the stack with no layer, for an unknown cause. So the zero of these shifts is unsure by about that much, and those from the blank were mostly more negative than the measured ones. This layer's mean shift is negative from the blank and positive from the stack with no layer, so the calculation doesn't show which way it moves a threshold.", "threshold_shift_of_all_cells_V": {"mean": -0.151, "standard_error": 0.079, "cells": 128, "mean_from_the_stack_with_no_layer": 0.113}, "r2SCAN": {"vacuum_step_hafnia_less_silica_eV": -1.315, "slab_gap_eV": 4.382, "highest_filled_state_shares": {"O": 0.93, "Si": 0.04, "Hf": 0.0, "Lu": 0.03, "Sc": 0.0}, "lowest_empty_state_shares": {"O": 0.39, "Si": 0.0, "Hf": 0.53, "Lu": 0.0, "Sc": 0.07}, "threshold_shift_V": -1.071, "largest_force_left_eV_per_angstrom": 0.081, "dopants": {"Lu": {"effective_coordination_number": 4.59, "oxygen_bond_angstrom": 2.191, "share_of_its_oxygens_on_Si": 0.8, "share_of_its_oxygens_on_Hf": 0.2}, "Sc": {"effective_coordination_number": 5.27, "oxygen_bond_angstrom": 2.108, "share_of_its_oxygens_on_Si": 0.5, "share_of_its_oxygens_on_Hf": 0.6}}, "Si_O_Si_bridges": 37, "oxygens_on_one_Si": 22, "O_O_bonds": 0}, "structure_from_the_learned_potentials": {"cell_angstrom": [10.5, 10.5, 29.0], "elements": "O Si Si Si O O O Si O O O Si Si O Si O Si Si Si O Si O O Si O O O Si Si O O O O O Si O O Si O O Si O O O O Si O O Si O O O O Si O Si O O O Si Si O O Si O O O O O O O O Hf O O Hf O O O O Hf O O Hf Hf O Hf O O O Hf O Hf O O O O O Hf O Hf O O O Hf O O Hf O O Hf Hf O O Hf O O O O Hf Hf O O O O Hf O Hf O O Hf O O O Hf O O O Hf O Hf O O Hf Lu Sc O Sc Lu Sc O O Sc O O O Lu O Lu O O O O O", "tags": "11100011111001000110111001011001110001011000001100101011000001110010000121212211121221122211111221212111221211112122221122111122221211222222112111111111111111111111", "positions_angstrom": [[1.921, 2.895, 14.197], [3.18, 3.592, 13.416], [6.338, 7.445, 9.267], [1.159, 3.825, 6.031], [6.919, 7.622, 6.047], [6.469, 1.469, 6.268], [10.108, 4.19, 9.991], [9.186, 3.52, 11.156], [10.007, 2.533, 12.107], [7.975, 0.176, 11.403], [9.448, 8.786, 19.214], [8.874, 3.632, 6.357], [10.361, 4.846, 8.532], [2.212, 8.482, 12.881], [3.841, 4.795, 5.835], [1.033, 4.197, 7.618], [7.846, 0.888, 6.946], [8.167, 1.023, 10.059], [4.685, 10.064, 9.972], [4.77, 3.497, 5.436], [7.398, 4.577, 13.288], [9.857, 0.931, 10.014], [1.69, 8.19, 16.421], [8.081, 8.376, 6.931], [1.217, 0.791, 8.268], [8.496, 4.638, 12.105], [1.856, 8.238, 7.449], [2.541, 6.819, 16.459], [0.499, 10.447, 9.441], [8.982, 2.022, 6.65], [10.392, 9.069, 8.9], [7.326, 5.894, 14.229], [5.58, 8.742, 9.894], [7.55, 3.206, 14.203], [2.26, 1.358, 7.165], [3.602, 4.779, 7.434], [3.718, 9.927, 8.658], [7.298, 1.732, 14.833], [2.317, 4.683, 5.243], [7.895, 2.638, 10.462], [3.516, 8.101, 13.808], [7.567, 8.204, 8.49], [1.594, 2.268, 6.016], [10.159, 4.002, 5.405], [4.715, 6.122, 5.513], [6.066, 3.047, 6.319], [3.16, 4.86, 12.471], [5.443, 0.962, 10.131], [0.318, 7.854, 7.924], [0.245, 6.421, 8.698], [1.189, 9.937, 10.887], [8.157, 9.908, 6.389], [3.697, 9.932, 11.286], [4.162, 3.597, 8.376], [6.255, 0.765, 14.065], [10.248, 0.595, 15.52], [7.372, 3.883, 5.795], [3.384, 2.216, 7.977], [7.768, 0.681, 8.531], [3.17, 9.232, 7.282], [5.41, 7.195, 6.523], [4.246, 3.954, 9.953], [6.308, 6.384, 10.443], [2.461, 8.86, 11.295], [5.585, 6.609, 8.038], [2.811, 0.039, 6.389], [2.803, 7.536, 10.493], [9.612, 7.793, 6.803], [8.996, 4.578, 7.679], [4.389, 8.449, 6.591], [5.712, 3.369, 7.891], [3.371, 6.952, 15.009], [4.172, 0.009, 23.329], [9.528, 5.323, 19.886], [5.645, 0.01, 21.944], [3.153, 10.475, 19.589], [2.88, 8.767, 23.701], [8.165, 7.008, 21.749], [0.486, 1.793, 16.317], [7.041, 8.722, 20.137], [0.534, 1.878, 18.367], [8.168, 3.509, 21.751], [1.668, 0.106, 18.17], [4.173, 3.51, 23.331], [6.757, 5.262, 22.235], [4.217, 8.703, 19.585], [0.358, 5.221, 18.273], [5.64, 7.011, 21.942], [0.074, 1.759, 23.752], [0.073, 8.761, 23.754], [5.839, 1.8, 18.36], [5.804, 5.645, 16.266], [8.347, 3.566, 19.636], [7.022, 1.829, 20.102], [1.736, 5.119, 20.029], [2.919, 0.01, 21.743], [5.32, 8.758, 23.757], [1.766, 8.882, 20.077], [9.425, 3.509, 23.332], [6.914, 3.584, 18.199], [1.506, 5.264, 22.23], [1.775, 1.825, 20.082], [4.369, 3.454, 17.825], [8.818, 1.016, 14.735], [1.51, 1.762, 22.228], [0.389, 7.013, 21.939], [9.726, 3.51, 18.117], [6.76, 1.76, 22.237], [4.312, 1.729, 19.765], [9.521, 1.496, 19.597], [5.203, 0.008, 15.687], [8.302, 6.94, 19.534], [5.645, 3.511, 21.945], [7.003, 5.254, 20.047], [1.509, 8.762, 22.227], [0.394, 0.011, 21.938], [0.071, 5.261, 23.754], [5.318, 5.261, 23.757], [6.684, 7.018, 18.241], [3.156, 3.51, 19.633], [9.422, 7.01, 23.331], [8.171, 0.004, 21.751], [3.676, 6.772, 17.662], [1.713, 5.408, 16.488], [1.801, 3.438, 18.064], [8.311, 10.396, 19.723], [2.917, 3.512, 21.747], [9.427, 0.008, 23.331], [8.131, 5.262, 23.705], [8.134, 1.762, 23.706], [0.612, 8.9, 17.972], [2.877, 5.266, 23.701], [7.05, 0.066, 18.259], [4.247, 5.301, 19.751], [6.758, 8.76, 22.235], [2.913, 7.019, 21.745], [0.392, 3.512, 21.939], [2.881, 1.763, 23.7], [4.17, 7.012, 23.33], [5.321, 1.76, 23.757], [2.928, 7.023, 19.629], [3.878, 9.572, 14.413], [8.131, 8.759, 23.708], [5.6, 5.169, 18.239], [9.808, 0.571, 12.424], [5.093, 5.684, 14.374], [9.178, 6.478, 17.579], [2.724, 3.236, 16.155], [5.364, 2.683, 11.284], [5.814, 8.915, 18.351], [1.17, 7.046, 18.6], [4.018, 4.052, 14.789], [2.649, 0.903, 13.994], [4.593, 0.096, 17.756], [5.891, 4.457, 12.639], [4.653, 7.279, 12.989], [4.29, 6.086, 11.117], [6.184, 8.796, 16.22], [7.462, 6.964, 16.195], [9.947, 9.917, 16.592], [0.65, 0.231, 14.177], [3.799, 2.232, 12.685], [3.538, 1.366, 15.639], [6.526, 1.659, 16.288]]}, "structure_after_r2SCAN": {"cell_angstrom": [10.5, 10.5, 29.0], "elements": "O Si Si Si O O O Si O O O Si Si O Si O Si Si Si O Si O O Si O O O Si Si O O O O O Si O O Si O O Si O O O O Si O O Si O O O O Si O Si O O O Si Si O O Si O O O O O O O O Hf O O Hf O O O O Hf O O Hf Hf O Hf O O O Hf O Hf O O O O O Hf O Hf O O O Hf O O Hf O O Hf Hf O O Hf O O O O Hf Hf O O O O Hf O Hf O O Hf O O O Hf O O O Hf O Hf O O Hf Lu Sc O Sc Lu Sc O O Sc O O O Lu O Lu O O O O O", "tags": "11100011111001000110111001011001110001011000001100101011000001110010000121212211121221122211111221212111221211112122221122111122221211222222112111111111111111111111", "positions_angstrom": [[1.932, 3.034, 14.037], [3.178, 3.739, 13.256], [6.357, 7.437, 9.262], [1.159, 3.825, 6.031], [6.919, 7.622, 6.047], [6.469, 1.469, 6.268], [10.181, 4.139, 9.965], [9.233, 3.513, 11.123], [10.024, 2.518, 12.082], [7.968, 0.161, 11.372], [9.519, 8.936, 19.025], [8.874, 3.632, 6.357], [10.361, 4.846, 8.532], [2.2, 8.505, 12.806], [3.841, 4.795, 5.835], [1.033, 4.197, 7.618], [7.846, 0.888, 6.946], [8.148, 1.03, 10.049], [4.695, 10.065, 9.96], [4.77, 3.497, 5.436], [7.496, 4.701, 13.173], [9.835, 0.953, 9.97], [1.798, 8.371, 16.246], [8.081, 8.376, 6.931], [1.217, 0.791, 8.268], [8.585, 4.711, 11.986], [1.856, 8.238, 7.449], [2.618, 6.98, 16.268], [0.472, 10.464, 9.417], [8.982, 2.022, 6.65], [10.392, 9.069, 8.9], [7.417, 6.08, 14.01], [5.545, 8.703, 9.899], [7.743, 3.398, 14.156], [2.26, 1.358, 7.165], [3.602, 4.779, 7.434], [3.718, 9.927, 8.658], [7.383, 1.899, 14.645], [2.317, 4.683, 5.243], [7.91, 2.653, 10.452], [3.586, 8.219, 13.636], [7.567, 8.204, 8.49], [1.594, 2.268, 6.016], [10.159, 4.002, 5.405], [4.715, 6.122, 5.513], [6.066, 3.047, 6.319], [3.155, 5.028, 12.344], [5.487, 0.946, 10.119], [0.318, 7.854, 7.924], [0.245, 6.421, 8.698], [1.158, 9.996, 10.875], [8.157, 9.908, 6.389], [3.671, 9.974, 11.253], [4.162, 3.597, 8.376], [6.284, 1.058, 13.8], [10.29, 0.718, 15.361], [7.372, 3.883, 5.795], [3.384, 2.216, 7.977], [7.768, 0.681, 8.531], [3.17, 9.232, 7.282], [5.41, 7.195, 6.523], [4.255, 3.98, 9.938], [6.348, 6.362, 10.419], [2.423, 8.915, 11.233], [5.585, 6.609, 8.038], [2.811, 0.039, 6.389], [2.723, 7.624, 10.371], [9.612, 7.793, 6.803], [8.996, 4.578, 7.679], [4.389, 8.449, 6.591], [5.712, 3.369, 7.891], [3.473, 7.093, 14.843], [4.234, 0.174, 23.091], [9.583, 5.504, 19.654], [5.707, 0.175, 21.706], [3.223, 10.646, 19.352], [2.942, 8.932, 23.463], [8.227, 7.173, 21.512], [0.496, 1.946, 16.122], [7.093, 8.883, 19.898], [0.591, 2.042, 18.163], [8.23, 3.674, 21.513], [1.741, 0.285, 17.94], [4.234, 3.675, 23.094], [6.819, 5.427, 21.998], [4.275, 8.869, 19.337], [0.426, 5.394, 18.038], [5.702, 7.176, 21.704], [0.135, 1.924, 23.514], [0.135, 8.926, 23.516], [5.911, 1.961, 18.134], [5.896, 5.805, 16.033], [8.405, 3.74, 19.402], [7.08, 1.997, 19.867], [1.798, 5.267, 19.795], [2.981, 0.176, 21.505], [5.382, 8.923, 23.519], [1.826, 9.063, 19.833], [9.486, 3.674, 23.094], [6.987, 3.745, 17.955], [1.568, 5.429, 21.992], [1.837, 1.991, 19.86], [4.438, 3.621, 17.597], [8.852, 1.079, 14.557], [1.572, 1.927, 21.991], [0.45, 7.178, 21.701], [9.803, 3.68, 17.918], [6.822, 1.925, 21.999], [4.374, 1.891, 19.527], [9.574, 1.65, 19.37], [5.26, 0.186, 15.442], [8.37, 7.115, 19.301], [5.706, 3.676, 21.707], [7.059, 5.422, 19.803], [1.571, 8.927, 21.99], [0.456, 0.176, 21.7], [0.133, 5.426, 23.517], [5.38, 5.426, 23.52], [6.767, 7.188, 17.987], [3.224, 3.677, 19.402], [9.484, 7.175, 23.094], [8.232, 0.169, 21.513], [3.768, 6.901, 17.453], [1.755, 5.597, 16.286], [1.87, 3.585, 17.836], [8.376, 10.549, 19.491], [2.979, 3.677, 21.51], [9.489, 0.173, 23.093], [8.193, 5.427, 23.467], [8.195, 1.927, 23.468], [0.698, 9.054, 17.796], [2.939, 5.431, 23.463], [7.111, 0.219, 18.037], [4.319, 5.462, 19.531], [6.82, 8.925, 21.997], [2.975, 7.184, 21.508], [0.454, 3.677, 21.701], [2.943, 1.928, 23.462], [4.231, 7.177, 23.092], [5.383, 1.925, 23.52], [3.016, 7.178, 19.406], [3.958, 9.711, 14.177], [8.193, 8.924, 23.47], [5.668, 5.336, 18.0], [9.827, 0.535, 12.34], [5.156, 5.797, 14.169], [9.272, 6.673, 17.344], [2.783, 3.352, 15.965], [5.466, 2.717, 11.241], [5.874, 9.074, 18.104], [1.258, 7.2, 18.405], [4.045, 4.19, 14.61], [2.676, 1.035, 13.783], [4.665, 0.255, 17.503], [5.975, 4.481, 12.591], [4.686, 7.391, 12.776], [4.245, 6.17, 10.931], [6.25, 8.979, 15.965], [7.55, 7.157, 15.945], [9.99, 10.054, 16.442], [0.713, 0.312, 14.052], [3.791, 2.378, 12.529], [3.586, 1.5, 15.413], [6.606, 1.787, 16.086]]}, "run_times": ["melt and quench of 2 cells with the learned potential PET-MAD, 64 runs (164 atoms): 2,068 to 5,318 s each on 4 vCPUs (AMD EPYC, Intel Xeon).", "r²SCAN relaxation, 128 runs (164 atoms): 130 to 958 s each on 16 vCPUs (AMD EPYC, Intel Xeon).", "HSE06 single point, 4 runs (164 atoms): 495 to 709 s each on 16 vCPUs (AMD EPYC)."]}